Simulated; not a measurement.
{"formula": "MgPt5P", "space_group": "P4/mmm", "property": "surface energy and work function", "of": {"face": "(1 0 1)", "terminations": ["Pt, with Pt at 0.71 Å and Pt at 1.00 Å beneath it as cut", "Pt, with Pt at 0.29 Å and MgP at 1.00 Å beneath it as cut"]}, "method": {"name": "r²SCAN on a slab", "program": "dft", "known_error": "In our r²SCAN tests, work functions were 0.2 eV too low on average and up to 0.7 (37 faces of 16 crystals), and five elements' mean surface energies within 21% of measurement; compounds' are untested."}, "notes": ["The surface stress is rough: in our test on one face of a metal, it went from 0.8 to 1.9 N/m with the mesh and the thickness.", "The cut breaks 28.8 Pt–Pt (2.76 to 2.89 Å), 12.8 Mg–Pt (2.76 to 2.82 Å) and 6.4 Pt–P (2.43 Å) bonds per nm², for the two new faces together.", "The slab's two sides differ, so its energy and stress are their means, and any pair of numbers is in the order of the terminations.", "The slab is bare and stoichiometric. A learned potential (PET-OMat) chose its cut and starting positions, from which r²SCAN relaxed it, with its middle held. A reconstruction may have been missed, and no other thickness was tried.", "The values leave out spin–orbit coupling."], "structure": {"cell": {"a": 3.909, "c": 6.96}, "sites": [["Mg", "1a", 0, 0, 0], ["Pt", "1c", 0.5, 0.5, 0], ["Pt", "4i", 0, 0.5, 0.2921], ["P", "1d", 0.5, 0.5, 0.5]], "relaxed_in": "r²SCAN", "starting_structure": "a calculated one from the Materials Project", "slab": {"atoms": 28, "thickness_A": 13.6, "surface_cell": {"a": 3.91, "b": 7.98, "gamma": 90.0}}}, "values": {"mean_surface_energy_J_per_m2": 2.0, "work_function_eV": [4.93, 4.89], "mean_tensile_surface_stress_averaged_over_directions_N_per_m": 1.2, "outer_atoms_move_out_from_slab_middle_A": [{"Pt": -0.2}, {"Pt": -0.13}]}, "ground_state": {"method": "r²SCAN", "program": "dft", "energy_above_hull_meV_per_atom": 0, "magnetic_order": "none"}, "notes_on_the_results": {"notes": ["Another cut of this face gives 1.96 J/m²."]}, "run_times": {"this_property": ["The learned potential PET-OMat, first guess at the structure, which DFT may not use (7 atoms): 8 s on 4 vCPUs (Intel Xeon).", "The learned potential PET-OMat, screening and relaxations of candidate slabs, 3 runs (at most 112 atoms): from 34 s (1 face) to 2.2 min (13 faces) on 16 vCPUs, summing to 3.5 min.", "r²SCAN relaxation in a fixed cell, 5 runs (cell with vacuum): from 19 s (28 atoms, 49 k-points, 5 steps) to 2.9 min (56 atoms, 30 k-points, 6 steps) on 16 vCPUs (AMD EPYC), summing to 6.1 min.", "r²SCAN single point, 8 runs: from 16 s (14 atoms, 10×10×10 k-mesh) to 2.4 min (56 atoms, 56 k-points, cell with vacuum) on 16 vCPUs (AMD EPYC), summing to 7.4 min.", "r²SCAN single point, 2 runs (7 atoms): 40 s (1,904 k-points) and 55 s (1,960 k-points) on 4 vCPUs (AMD EPYC).", "Together these used 4.6 vCPU-hours.", "These runs were for 5 cuts of its faces together."]}}